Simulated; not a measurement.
{"formula": "Sr2NiF6", "space_group": "P4_2/mnm", "property": "electric field gradients and quadrupole couplings", "method": {"name": "r²SCAN+U (U = 2.4 eV on Ni)", "program": "our DFT code", "known_error": "In our tests on 74 crystals, none a known magnet or with a U, 83 quadrupole couplings lay typically 10% from the measured ones, but small ones can be far off, and in four salts with nearly degenerate d orbitals Fe's Mössbauer splittings were mostly 1.6 to 3 times too large."}, "notes": ["The gradients are for atoms at rest. Vzz is the tensor's principal value of largest size. A coupling is the size of eQVzz/h, for the isotope's tabulated quadrupole moment Q (Stone, IAEA, INDC(NDS)-0833, 2021). A site's number counts its element's sites in the structure's order.", "The gradient at Ni is less sure than the known error says. In our repeats of gradients over 0.3 × 10²¹ V/m² that passed our other checks, our DFT code's and VASP's sizes differed by over a quarter at 17 of 48 sites of Ni and 12 of 44 of Ir, against 4% of all others.", "The gradients are those of the magnetic state, whose order, uneven filling of the orbitals or slight distortion can give a site a gradient or an asymmetry that the structure's symmetry forbids. Where it makes a site's atoms differ, the largest is given. An NQR line leaves out the hyperfine field of that order, which would split it.", "The remaining notes are on the crystal's structure and ground state.", "In our tests on five chlorides and bromides, the gap in r²SCAN with a U was up to 1.5 eV too narrow. We have tested no fluoride, whose gap may be several eV too narrow.", "r²SCAN+U can choose the wrong magnetic order, or give one to a crystal that really has none."], "caution": "The crystal's structure or ground state is in some doubt; see the notes after the results.", "values": {"sites": {"Sr": {"Vzz_1e21_V_per_m2": 5.23, "asymmetry": 0.09, "isotope": "87Sr", "quadrupole_coupling_size_MHz": 38.6, "highest_NQR_line_MHz": 6.43}, "Ni": {"Vzz_1e21_V_per_m2": -0.84, "asymmetry": 0.27, "Vzz_axis": "at right angles to c (towards a neighbouring F)", "isotope": "61Ni", "quadrupole_coupling_size_MHz": 3.29, "highest_NQR_line_MHz": 1.66}, "F1": {"Vzz_1e21_V_per_m2": 6.29, "asymmetry": 0.39}, "F2": {"Vzz_1e21_V_per_m2": 5.33, "asymmetry": 0.14}}}, "structure": {"cell": {"a": 5.235, "c": 10.658}, "sites": [["Sr", "4e", 0, 0, 0.3346], ["Ni", "2a", 0, 0, 0], ["F", "4f", 0.2742, 0.2742, 0], ["F", "8j", 0.3202, 0.3202, 0.3554]], "relaxed_in": "r²SCAN+U (U = 2.4 eV on Ni)", "starting_structure": "a calculated one from the Alexandria database"}, "ground_state": {"method": "r²SCAN+U", "program": "our DFT code", "energy_above_hull_meV_per_atom": 118, "magnetic_order": "ferromagnetic", "kind_of_order_is_decided_in_this_method": false}, "notes_on_the_results": {"notes": ["By Löwdin's projections, Ni's d orbitals hold 8.18 electrons, and dxy + dx²−y² − (dxz + dyz)/2 − dz² is −0.01, with z along the axis of Vzz. These counts move charge from anions to cations, so they compare only between sites with like neighbours, and to about 0.03 electron. A positive imbalance makes Vzz more positive, but uneven p orbitals, which aren't counted, often outweigh it.", "The remaining notes are on the crystal's structure and ground state.", "The magnetic order is undecided, since the lowest states are too close to rank with confidence."]}, "run_times": {"this_property": ["Our DFT code, r²SCAN+U single point with electric field gradients (18 atoms, 128 k-points, spin-polarised): 49 s on 4 vCPUs (AMD EPYC).", "Our DFT code, r²SCAN+U single point (18 atoms, 128 k-points, spin-polarised): 51 s on 4 vCPUs (AMD EPYC).", "Together these used 6.7 vCPU-minutes."]}}